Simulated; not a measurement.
{"formula": "V5P3N", "space_group": "P6_3/mcm", "property": "magnetic moments under pressure", "method": {"name": "r²SCAN, from cells of slightly less and more volume with the shape and atoms relaxed, at 0 K", "program": "dft", "known_error": "In our tests of r²SCAN on three strongly magnetic metals, the net moment's fall with pressure was within 12% of the measured one in two of them, but three times too small in YFe₂, and in 29 crystals whose d ln m/d ln V was 1 or more, another meta-GGA found no magnetic order in half, and typically differed by a factor of two in the rest."}, "notes": ["Those differ slightly, which adds to the error of any difference between the runs, and can by itself fail a check."], "caution": "The crystal's structure or ground state is in some doubt; see the notes after the results.", "structure": {"cell": {"a": 6.836, "c": 5.068}, "sites": [["V", "4d", "1/3", "2/3", 0], ["V", "6g", 0.2306, 0, 0.25], ["P", "6g", 0.5951, 0, 0.25], ["N", "2b", 0, 0, 0]], "relaxed_in": "r²SCAN", "starting_structure": "a calculated one from the Materials Project"}, "values": {"log_moment_slope_with_log_volume": 10.9, "hydrostatic_bulk_modulus_GPa": 198}, "ground_state": {"method": "r²SCAN", "program": "dft", "energy_above_hull_meV_per_atom": 95, "magnetic_order": "antiferromagnetic"}, "notes_on_the_results": {"notes": ["With 2% less and more volume (steps of 0.02 in ln V), and the shape and atoms relaxed, in the same magnetic order, the pressure changes by +4.18 and −3.76 GPa, which is a bulk modulus of 198 GPa. Each 1% of volume changes a by 0.29% and c by 0.42%.", "The integral of the spin density's size, which is 0.26 μB per atom, changes by −21.57% when squeezed and by +21.98% when stretched, so d ln m/d ln V is 10.89.", "The remaining notes are on the crystal's structure and ground state.", "DFT often gives a metal weak moments that the real one lacks, so this one's may not be real."]}, "run_times": {"this_property": ["r²SCAN relaxation in a fixed cell (18 atoms, 640 k-points, spin-polarised, 4 steps): 5.1 min on 16 vCPUs (AMD EPYC).", "r²SCAN relaxation in a fixed cell, 4 runs (18 atoms, 640 k-points, spin-polarised): from 2.1 min (4 steps) to 3.4 min (2 steps) on 16 vCPUs (AMD EPYC), summing to 12 min.", "Together these used 4.5 vCPU-hours."]}}